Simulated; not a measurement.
{"formula": "In3AsP2", "space_group": "Cc", "property": "refractive index and optical absorption", "method": {"name": "r²SCAN+rVV10 by independent particles, moved to HSE06's gap, without excitons, local fields, phonons or spin–orbit coupling", "program": "dft", "known_error": "In our tests on 54 crystals with direct gaps over 1.2 eV, it missed the refractive index measured below the gap by 3% on average, while Abbe numbers were about a quarter too high, and absorption near the edge was often only half the measured."}, "notes": ["The onsets share the error of HSE06's gap. In our tests on 150 semiconductors to which it gave 1 to 4 eV, HSE06 missed the measured gap by 0.3 eV on average, and was up to about 1 eV too narrow in ionic ones."], "caution": "Some of these results are doubtful; see the notes after them.", "values": {"refractive_index_at_long_wavelengths": 3.14, "electronic_permittivity": 9.87, "refractive_index_at_589_nm": 3.53, "birefringence_at_long_wavelengths": 0.002, "birefringence_at_589_nm": 0.004, "abbe_number": null, "onset_of_direct_absorption_at_1_per_μm_eV": 1.12, "onset_above_band_gap_eV": 0.05, "onset_of_direct_absorption_at_10_per_μm_eV": 2.45, "direct_absorption_at_589_nm_per_μm": 6.5, "efficiency_of_an_ideal_solar_cell_0.5_μm_thick_by_direct_absorption_percent": 30.0}, "structure": {"cell": {"a": 7.286, "b": 12.624, "c": 7.284, "beta": 109.45}, "sites": [["In", "4a", 0, 0.083, 0], ["In", "4a", 0.0097, 0.2459, 0.5008], ["In", "4a", 0.0118, 0.4124, 0.0086], ["As", "4a", 0.3821, 0.0842, 0.1275], ["P", "4a", 0.3819, 0.2517, 0.6285], ["P", "4a", 0.3825, 0.417, 0.1282]], "relaxed_in": "r²SCAN+rVV10", "starting_structure": "a calculated one from the Alexandria database"}, "ground_state": {"method": "r²SCAN+rVV10", "program": "dft", "energy_above_hull_meV_per_atom": 2, "magnetic_order": "none"}, "notes_on_the_results": {"notes": ["Every transition is moved up by 0.33 eV, which makes the least direct gap 1.07 eV, as in HSE06. That is also its band gap.", "The transition across r²SCAN+rVV10's least direct gap, at Γ, is allowed: its Kane energy 2|p|²/m is 13.83 eV, as a mean over polarisations. That is summed over the 3 transitions within about 0.03 eV of the lowest.", "The polarisations' onsets lie close together: their spread, from where one reaches 1 per μm to where all do, is 0.02 eV.", "Up to 8 eV, the mean ε₂, smoothed, has peaks of 11 at 3.1 eV, 26 at 4.8 eV and 11 at 6.2 eV.", "Light of 589 nm lies above the direct gap, so the index there is the real part of a complex one, which we haven't tested and which can change fast with the wavelength. The mean index rises by 0.3691 from 656 to 486 nm, for an Abbe number of 6.9, which doesn't count, since the crystal absorbs at or near those wavelengths.", "Sunlight (AM1.5G) offers 44.8 mA/cm² above the band gap of 1.07 eV, of which a film 500 nm thick on a mirror, with no reflection at its front, absorbs 41.9. With only the radiative loss of a perfect absorber with that gap, a film's efficiency would be 30.0%.", "Spin–orbit coupling, which is left out, narrows the band gap by 0.06 eV, and may move the onsets by as much.", "The remaining notes are on the crystal's structure and ground state.", "At its size, the gap in r²SCAN+rVV10 is typically 20 to 40% too narrow, by our tests, and can be under half the real one."]}, "run_times": {"this_property": ["HSE06 single point (12 atoms, 60 k-points): 45 s on 16 vCPUs (AMD EPYC).", "r²SCAN+rVV10 single point with independent-particle optics, 2 runs (12 atoms, 5×5×5 k-mesh): 19 s (1 k-point for the optics, 19 empty bands) and 5.2 min (58 empty bands) on 16 vCPUs (AMD EPYC).", "Together these used 1.7 vCPU-hours."]}}